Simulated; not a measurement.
{"formula": "TiS2", "space_group": "R-3m", "property": "band gap", "method": {"name": "HSE06, without phonons or spin–orbit coupling, but for the values that name the coupling", "program": "dft"}, "notes": ["Coordinates of k are in the reciprocal axes of the conventional cell.", "The remaining notes are on the crystal's structure and ground state.", "A crystal with this formula and space group has been made, but this one began from another, predicted structure, and needn't have the same arrangement of atoms."], "structure": {"cell": {"a": 3.411, "c": 17.816}, "sites": [["Ti", "3a", 0, 0, 0], ["S", "6c", 0, 0, 0.2544]], "relaxed_in": "r²SCAN+rVV10", "starting_structure": "a calculated one from the Open Quantum Materials Database"}, "values": {"band_gap_eV": 0.55, "gap_type": "indirect", "valence_top_at": "Γ", "conduction_bottom_at": "zone-boundary point k = (0, 0.5, 1)", "least_direct_gap_eV": 1.14, "least_direct_gap_at": "Γ", "band_gap_with_spin_orbit_eV": 0.51}, "measured": ["Measured on TiS2 (CdI2 type, P-3m1): band gap 0.3 eV (single crystal)."], "ground_state": {"method": "r²SCAN+rVV10", "program": "dft", "energy_above_hull_meV_per_atom": 10, "band_gap_eV": 0.09, "magnetic_order": "none"}, "notes_on_the_results": {"notes": ["The gap with spin–orbit coupling is HSE06's, less the 0.04 eV that the coupling takes from the gap in r²SCAN on this structure.", "The remaining notes are on the crystal's structure and ground state.", "The crystal lies 10 meV per atom above another structure of this formula, one from the Materials Project in space group P-3m1."], "on_the_method": {"known_error": "In our tests on 27 semiconductors to which it gave under 1 eV, HSE06 missed the measured gap by 0.2 eV on average."}}, "run_times": {"this_property": ["HSE06 single point (3 atoms, 256 k-points): 7 s on 16 vCPUs (AMD EPYC).", "HSE06 single point (3 atoms, 256 k-points): 9 s on 16 vCPUs (AMD EPYC).", "r²SCAN single point, 2 runs (3 atoms): 4 s (196 k-points) and 5 s (784 k-points) on 4 vCPUs (AMD EPYC).", "r²SCAN single point with band energies, 2 runs (3 atoms, 392 k-points): 4 s (bands at 8 k-points) and 7 s (bands at 213 k-points) on 4 vCPUs (AMD EPYC).", "r²SCAN+SOC single point with band energies (3 atoms, 256 k-points, with a search for the band edges over many further k-points): 7 s on 4 vCPUs (AMD EPYC).", "Together these used 6.1 vCPU-minutes.", "Of these, the runs added for a study of the band edges with spin–orbit coupling (methods run: r²SCAN, r²SCAN+SOC) used 1.8 vCPU-minutes.", "A calculation may also rest on runs that weren't added for it."]}}